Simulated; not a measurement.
{"formula": "InVSe3", "space_group": "P2_1/m", "property": "altermagnetism and spin splitting", "method": {"name": "r²SCAN", "program": "dft", "known_error": "Its classing of a given order agreed with a second analysis for all 137 antiferromagnets in our tests, so it is as sure as the calculated order and structure."}, "notes": ["The remaining notes are on the crystal's structure and ground state.", "r²SCAN can choose the wrong magnetic order, or give one to a crystal that really has none."], "caution": "The crystal's structure or ground state is in some doubt; see the notes after the results.", "structure": {"cell": {"a": 6.89, "b": 3.898, "c": 9.008, "beta": 94.38}, "sites": [["In", "2e", 0.1764, 0.25, 0.3993], ["V", "2e", 0.4213, 0.25, 0.8682], ["Se", "2e", 0.0687, 0.25, 0.6803], ["Se", "2e", 0.5203, 0.25, 0.3194], ["Se", "2e", 0.7379, 0.25, 0.9958]], "relaxed_in": "r²SCAN", "starting_structure": "a calculated one from the Alexandria database"}, "values": {"is_altermagnet": false, "largest_spin_moment_within_a_sphere_μB": 1.85}, "ground_state": {"method": "r²SCAN", "program": "dft", "energy_above_hull_meV_per_atom": 54, "magnetic_order": "antiferromagnetic"}, "notes_on_the_results": {"notes": ["In the calculated order, spins are parallel out to 6.37 Å, and opposed in all of the V–V pairs at 6.73 Å and in all at 6.89 Å. The real crystal's pattern can be another.", "It isn't an altermagnet, since a translation takes one spin's atoms to the other's, which makes the two spins' bands the same at every k-point. None of the orders that were searched is one.", "The remaining notes are on the crystal's structure and ground state.", "Without a U, the gap in r²SCAN of a compound with moments on an open d shell can be several times too narrow."]}}